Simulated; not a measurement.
{"formula": "YSi", "space_group": "Cmcm", "property": "relaxed structure and ground state", "method": {"name": "rev-vdW-DF2", "program": "VASP 6.6.1", "in_general": "The crystal is relaxed with density functional theory in VASP, a plane-wave PAW code, using rev-vdW-DF2, a nonlocal van der Waals functional, with spin. DFT starts from a learned potential's guess (PET-MAD or PET-OMat) where that lies near the starting structure, and from the starting structure too where the guess goes far. A few collinear magnetic orders are tried wherever a moment survives, and the relaxation keeps the starting symmetry unless such an order lowers it. All this is at 0 K, for perfectly ordered crystals, without zero-point energy, spin–orbit coupling or a Hubbard U. VASP gives the energies, forces and stresses, and our own optimiser moves the atoms and the cell, with the stress corrected for the finite cutoff."}, "values": {"volume_Å3_per_atom": 21.44, "density_g_per_cm3": 4.53, "formation_energy_eV_per_atom": -0.887, "band_gap_eV": 0.0, "magnetic_order": "none"}, "structure": {"cell": {"a": 4.261, "b": 10.517, "c": 3.827}, "sites": [["Y", "4c", 0, 0.1408, 0.25], ["Si", "4c", 0, 0.4232, 0.25]], "relaxed_in": "rev-vdW-DF2", "starting_structure": "a calculated one from the Materials Project", "before_relaxation": {"space_group": "Cmcm", "cell": {"a": 4.287, "b": 10.568, "c": 3.834}, "sites": [["Y", "4c", 0, 0.1406, 0.25], ["Si", "4c", 0, 0.4245, 0.25]]}}, "notes_on_the_results": {"notes": ["Relaxed YSi: space group Cmcm, 4 atoms in the primitive cell, 21.44 Å³ per atom, 4.53 g/cm³", "Neighbours: Y has 7 Si (4 at 2.94, 1 at 2.97 and 2 at 3.13 Å) and 6 Y (2 at 3.53 and 4 at 3.67 Å). Si has 2 Si at 2.50 Å (100° apart) and 7 Y (4 at 2.94, 1 at 2.97 and 2 at 3.13 Å).", "Formation energy: −0.887 eV per atom, from hcp Y (space group P6_3/mmc) and Si (space group Fd-3m).", "Magnetism: no moments. No lower state came from starting with parallel spins.", "Band gap (rev-vdW-DF2): none, so it is a metal. The density of states at the Fermi level, averaged over about 0.1 eV, is 0.52 per eV per atom."]}, "run_times": {"this_calculation": ["VASP, rev-vdW-DF2 single point, 3 runs (4 atoms, light settings): from 31 s (75 k-points, spin-polarised) to 38 s (256 k-points, spin-polarised) on 16 vCPUs (Intel Xeon), summing to 1.7 min.", "The learned potential PET-OMat, finite-difference Hessian to precondition DFT's relaxation, 2 runs (4 atoms): 10 s each on 4 vCPUs (AMD EPYC).", "VASP, rev-vdW-DF2 relaxation, 2 runs (4 atoms, 5 steps): 2.1 min (216 k-points) and 5.3 min (1,280 k-points) on 16 vCPUs (AMD EPYC).", "VASP, rev-vdW-DF2 single point with band energies (4 atoms, 480 k-points, bands at 238 k-points): 60 s on 16 vCPUs (AMD EPYC).", "Together these used 2.7 vCPU-hours."]}}